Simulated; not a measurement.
{"formula": "CaV4O4(PO4)4", "space_group": "P-1", "property": "band gap and magnetic moments under pressure", "method": {"name": "r²SCAN+U (U = 1 eV on V), from cells of slightly less and more volume with the shape and atoms relaxed, at 0 K", "program": "dft", "known_error": "In our tests of r²SCAN on nine mostly stiff crystals without moments, the gap's dE/d ln V was on average 1.0 eV from the measured one and its dE/dP 7 meV per GPa, though a soft crystal's error per GPa can be many times that, and those tests say nothing of a magnet's slopes."}, "notes": ["The remaining notes are on the crystal's structure and ground state.", "r²SCAN+U can choose the wrong magnetic order, or give one to a crystal that really has none.", "A U can give moments to a compound with one d electron that really has none, as it does the metal SrVO₃, and VO₂, whose ions really pair."], "caution": "Some of these results are doubtful; see the notes after them.", "structure": {"cell": {"a": 5.214, "b": 7.226, "c": 10.21, "alpha": 70.95, "beta": 76.1, "gamma": 69.73}, "sites": [["Ca", "1a", 0, 0, 0], ["V", "1b", 0, 0, 0.5], ["V", "1e", 0.5, 0.5, 0], ["V", "2i", 0.0746, 0.7043, 0.2836], ["P", "2i", 0.2963, 0.5777, 0.7097], ["P", "2i", 0.4239, 0.0364, 0.2193], ["O", "2i", 0.0062, 0.1946, 0.5736], ["O", "2i", 0.0951, 0.4948, 0.6732], ["O", "2i", 0.2233, 0.6487, 0.0965], ["O", "2i", 0.2211, 0.8073, 0.6377], ["O", "2i", 0.2476, 0.9404, 0.1753], ["O", "2i", 0.2603, 0.5446, 0.8692], ["O", "2i", 0.272, 0.0939, 0.7965], ["O", "2i", 0.3191, 0.0383, 0.3732], ["O", "2i", 0.4009, 0.2507, 0.1202], ["O", "2i", 0.4087, 0.5233, 0.3483]], "relaxed_in": "r²SCAN+U (U = 1 eV on V)", "starting_structure": "a calculated one from the Alexandria database"}, "values": {"gap_slope_with_pressure_meV_per_GPa": -15.4, "gap_slope_with_log_volume_eV": 1.73, "least_direct_gap_slope_with_log_volume_eV": 0.47, "log_moment_slope_with_log_volume": 0.14, "hydrostatic_bulk_modulus_GPa": 112}, "ground_state": {"method": "r²SCAN+U", "program": "dft", "energy_above_hull_meV_per_atom": 81, "band_gap_eV": 0.19, "magnetic_order": "ferromagnetic", "kind_of_order_is_decided_in_this_method": false}, "notes_on_the_results": {"notes": ["With 1% less and more volume (steps of 0.01 in ln V), and the shape and atoms relaxed, in the same magnetic order, the pressure changes by +1.14 and −1.11 GPa, which is a bulk modulus of 112 GPa. Each 1% of volume changes a by 0.35%, b by 0.33% and c by 0.37%, and the angles too.", "The r²SCAN+U gap changes by −19 meV when squeezed and by +16 meV when stretched, so dE/d ln V is 1.73 eV and dE/dP is −15.4 meV per GPa.", "The least direct gap changes by −7 meV when squeezed and by +3 meV when stretched, so its dE/d ln V is 0.47 eV and its dE/dP is −4.2 meV per GPa. The two sides differ, so that slope is rough.", "The integral of the spin density's size, which is 0.10 μB per atom, changes by −0.09% when squeezed and by +0.20% when stretched, so d ln m/d ln V is 0.14. The net moment doesn't change.", "A slope of under 1 eV in the volume is within the method's error, so even its sign is unsure.", "The remaining notes are on the crystal's structure and ground state.", "The magnetic order is undecided, since the lowest states are too close to rank with confidence."]}, "run_times": {"this_property": ["r²SCAN+U relaxation in a fixed cell, 9 runs (29 atoms, 120 k-points, spin-polarised): from 78 s (4 steps) to 2.6 min (7 steps) on 16 vCPUs (AMD EPYC), summing to 20 min.", "r²SCAN+U single point with band energies, 3 runs (29 atoms, 120 k-points, spin-polarised): from 66 s (bands at 253 k-points) to 81 s (bands at 229 k-points) on 16 vCPUs (AMD EPYC), summing to 3.6 min.", "Together these used 6.2 vCPU-hours."]}}